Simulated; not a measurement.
{"formula": "K2S", "space_group": "Fm-3m", "property": "relaxed structure and ground state", "method": {"name": "vdW-DF-cx", "program": "VASP 6.6.1", "in_general": "The crystal is relaxed with density functional theory in VASP, a plane-wave PAW code, using vdW-DF-cx, a nonlocal van der Waals functional, with spin. DFT starts from a learned potential's guess (PET-MAD or PET-OMat) where that lies near the starting structure, and from the starting structure too where the guess goes far. A few collinear magnetic orders are tried wherever a moment survives, and the relaxation keeps the starting symmetry unless such an order lowers it. All this is at 0 K, for perfectly ordered crystals, without zero-point energy, spin–orbit coupling or a Hubbard U. VASP gives the energies, forces and stresses, and our own optimiser moves the atoms and the cell, with the stress corrected for the finite cutoff."}, "structure": {"cell": {"a": 7.374}, "sites": [["K", "8c", 0.25, 0.25, 0.25], ["S", "4a", 0, 0, 0]], "relaxed_in": "vdW-DF-cx", "starting_structure": "a measured one from the Crystallography Open Database", "before_relaxation": {"space_group": "Fm-3m", "cell": {"a": 7.391}, "sites": [["K", "8c", 0.25, 0.25, 0.25], ["S", "4a", 0, 0, 0]]}}, "values": {"volume_Å3_per_atom": 33.42, "density_g_per_cm3": 1.83, "formation_energy_eV_per_atom": -1.13, "band_gap_eV": 2.42, "least_direct_gap_eV": 2.63, "magnetic_order": "none"}, "measured": ["Measured at an unlisted temperature: a = 7.391 Å (Zintl et al., Zeitschrift für Elektrochemie und angewandte physikalische Chemie 40, 588, 1934; COD 1011375). Cells that old were often given in kX units, and so may be 0.2% too short. The relaxed volume is 0.7% smaller."], "notes_on_the_results": {"notes": ["Relaxed K₂S: space group Fm-3m, 3 atoms in the primitive cell, 33.42 Å³ per atom, 1.83 g/cm³", "Neighbours: K has 4 S at 3.19 Å [KS₄ tetrahedron]. S has 8 K at 3.19 Å [SK₈ cube]. The shortest K–K distance is 3.69 Å.", "Formation energy: −1.130 eV per atom, from bcc K (space group Im-3m) and orthorhombic S₈ (space group Fddd).", "Magnetism: no moments survive from a start with parallel spins.", "Band gap (vdW-DF-cx): 2.42 eV, indirect, from X to Γ. The least direct gap is 2.63 eV, at Γ."]}, "run_times": {"this_calculation": ["VASP, vdW-DF-cx single point, 2 runs (3 atoms): 21 s (4×4×4 k-mesh, spin-polarised, light settings) and 35 s (6×6×6 k-mesh) on 16 vCPUs (AMD EPYC).", "The learned potential PET-OMat, finite-difference Hessian to precondition DFT's relaxation (3 atoms): 13 s on 4 vCPUs (Intel Xeon).", "VASP, vdW-DF-cx relaxation (3 atoms, 4×4×4 k-mesh, 3 steps): 40 s on 16 vCPUs (AMD EPYC).", "VASP, vdW-DF-cx single point with band energies (3 atoms, 5×5×5 k-mesh, bands at 34 k-points): 29 s on 16 vCPUs (AMD EPYC).", "Together these used 34 vCPU-minutes."]}}